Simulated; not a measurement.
{"material": "amorphous SiO₂/largely crystalline HfO₂ with an oxide layer of 50% Po and 50% Zr", "family": "dipole layers between amorphous silica and largely crystalline hafnia", "design": {"dopant": "Zr", "codopant": "Po", "share": 50}, "added_cations_1e14_per_cm2": {"Po": 3.63, "Zr": 3.63}, "method": "Learned potentials made this structure. NEP89 quenched the two films, and PET-MAD relaxed them, and then, with every mass set to 25 u, melted the middle of the stack at 5000 K, held it at 3200 K for 4.5 ps, cooled it to 1400 K in 9 ps and then to 100 K, and relaxed it. r²SCAN at 500 eV (PAW, Γ point, dipole correction) then relaxed it for up to 12 steps, towards 0.12 eV/Å. Atoms tagged 0 stayed where the potentials put them, and those tagged 2 moved as one body. The undoped stacks' and crystalline oxides' values were calculated beforehand in the DFT code, with the same PAW files. A threshold shift is the vacuum step of a blank, which is the same stack with a layer of HfO₂, less this stack's.", "check_against_measurements": "This method missed its check: for six elements, differences between mean shifts were 0.32 V off, where 0.25 was allowed and predicting no change gives 0.44. That supports a large change's direction, and not its size. The other quantities are unchecked. No measured shift was compared for Po. No measured shift was compared for Zr.", "limits": "There is no silicon channel, gate metal or fixed charge, and the layer was put at the interface by hand. The potentials have no explicit long-range electrostatics. PET-MAD's energies favour large dipoles more than r²SCAN's do, so it probably exaggerates differences between layers. The slab's free faces can set its gap. The melt's height is fixed by an assumed volume for each oxide, which the added thickness mostly repeats.", "note": "This is one small glass. Its step scatters from glass to glass by 0.6 to 1.2 V, depending on the layer, so only the mean of many is a prediction. A state's shares are as the DFT code divides it among the atoms, and another division would give other shares.", "zero_of_the_shifts": "The blank only adds HfO₂ to HfO₂, which should shift nothing, yet its vacuum step lies 0.26 ± 0.05 V from that of the stack with no layer, for an unknown cause. So the zero of these shifts is unsure by about that much, and those from the blank were mostly more negative than the measured ones.", "threshold_shift_of_all_cells_V": {"mean": -0.656, "standard_error": 0.065, "cells": 125, "mean_from_the_stack_with_no_layer": -0.385}, "r2SCAN": {"vacuum_step_hafnia_less_silica_eV": 0.051, "slab_gap_eV": 3.325, "highest_filled_state_shares": {"Si": 0.0, "O": 0.95, "Hf": 0.04, "Zr": 0.0, "Po": 0.0}, "lowest_empty_state_shares": {"Si": 0.05, "O": 0.49, "Hf": 0.01, "Zr": 0.01, "Po": 0.45}, "threshold_shift_V": -1.591, "largest_force_left_eV_per_angstrom": 0.061, "dopants": {"Po": {"effective_coordination_number": 3.66, "oxygen_bond_angstrom": 2.091, "share_of_its_oxygens_on_Si": 0.33, "share_of_its_oxygens_on_Hf": 0.6}, "Zr": {"effective_coordination_number": 4.35, "oxygen_bond_angstrom": 2.027, "share_of_its_oxygens_on_Si": 0.35, "share_of_its_oxygens_on_Hf": 0.53}}, "Si_O_Si_bridges": 43, "oxygens_on_one_Si": 10, "O_O_bonds": 0}, "structure_from_the_learned_potentials": {"cell_angstrom": [10.5, 10.5, 30.0], "elements": "Si O Si O O O O Si Si Si O Si Si O O O O O Si O O O Si Si O O Si O O Si Si O Si O O O O O Si O O Si O O O O O Si Si O O O O Si Si O O O O O O Si Si O O O O Si O Si O O O Hf Hf O Hf Hf O Hf Hf O O O O O O O O O Hf Hf Hf O O O O O O O Hf Hf Hf Hf O O O O Hf O O O Hf O O Hf O O O O O Hf O O O O O Hf O O O O Hf O Hf Hf Hf Hf O O O O O Hf O O Zr O O O O Po O O O O O Zr Zr O Po Po O Po O O O Zr", "tags": "111110010000110110011101010101100001001110000101001011000001110010111011222111211211211111222111121211121212111112122212112122121112111112111221111111111111111111111111", "positions_angstrom": [[7.628, 6.19, 10.064], [9.827, 7.895, 13.342], [1.55, 4.248, 10.725], [3.266, 0.966, 12.227], [7.251, 0.092, 10.067], [4.228, 0.771, 6.189], [3.615, 0.023, 8.544], [10.382, 6.586, 10.334], [8.544, 1.323, 6.305], [1.654, 8.799, 6.81], [7.317, 7.693, 6.287], [6.32, 3.353, 6.341], [7.871, 3.433, 11.323], [6.818, 2.709, 10.358], [10.498, 6.438, 8.731], [2.863, 0.315, 16.025], [8.877, 7.141, 10.516], [3.289, 8.769, 6.64], [4.272, 9.977, 7.159], [5.076, 9.498, 10.563], [8.214, 4.725, 10.402], [3.467, 3.801, 17.503], [1.027, 1.058, 6.021], [5.604, 3.006, 9.346], [3.034, 5.487, 8.206], [4.465, 2.088, 10.097], [7.544, 6.204, 6.929], [0.88, 7.542, 11.224], [8.376, 9.32, 8.17], [4.62, 1.793, 11.726], [6.155, 7.338, 12.446], [3.107, 3.1, 7.315], [0.102, 6.146, 7.151], [7.594, 2.522, 5.757], [7.888, 10.376, 5.889], [0.531, 0.803, 12.412], [9.104, 5.886, 6.622], [1.35, 9.315, 8.351], [1.818, 1.422, 11.678], [9.72, 0.251, 10.18], [0.235, 5.138, 11.004], [2.081, 4.222, 7.851], [1.308, 1.248, 7.626], [0.946, 4.78, 6.843], [2.177, 1.953, 5.242], [1.681, 3.035, 11.773], [8.712, 1.345, 7.95], [6.405, 10.069, 11.336], [7.343, 9.203, 6.89], [6.665, 4.953, 6.349], [4.698, 3.175, 12.496], [1.139, 9.95, 5.762], [5.854, 0.836, 12.176], [3.881, 5.581, 9.572], [8.544, 0.18, 9.074], [5.803, 9.532, 7.281], [6.145, 2.661, 7.82], [0.892, 7.412, 6.501], [7.179, 6.339, 8.508], [9.15, 2.45, 11.481], [1.424, 3.663, 9.221], [9.552, 0.885, 11.697], [2.012, 0.276, 8.738], [4.918, 3.121, 5.504], [1.204, 6.037, 13.545], [10.025, 1.533, 5.66], [1.779, 0.836, 10.184], [0.827, 7.478, 12.922], [5.138, 4.568, 9.427], [3.613, 2.255, 6.015], [4.172, 7.16, 9.706], [6.426, 6.532, 11.068], [2.113, 9.679, 22.909], [9.119, 8.008, 24.039], [0.38, 5.571, 22.431], [3.967, 6.111, 20.425], [9.102, 2.716, 21.879], [10.179, 2.217, 16.042], [9.129, 4.582, 22.936], [2.484, 1.989, 17.51], [5.572, 7.46, 20.122], [7.37, 6.763, 24.167], [4.158, 0.934, 17.952], [7.426, 1.221, 21.684], [5.617, 1.616, 23.613], [1.551, 7.465, 18.448], [7.175, 8.571, 19.568], [8.567, 0.096, 12.67], [7.33, 3.839, 12.804], [8.726, 0.209, 18.745], [3.86, 0.28, 23.446], [7.361, 0.28, 23.457], [5.617, 8.016, 24.032], [4.7, 9.234, 14.939], [3.909, 3.633, 21.423], [2.386, 2.062, 19.64], [3.234, 7.419, 16.088], [3.872, 9.202, 24.749], [10.358, 8.996, 20.326], [9.12, 1.612, 23.629], [0.062, 0.516, 19.625], [5.045, 0.344, 16.231], [3.82, 0.356, 19.834], [3.88, 5.574, 22.429], [4.139, 8.886, 20.229], [2.119, 1.616, 23.611], [7.316, 6.244, 20.521], [2.108, 7.109, 22.232], [8.057, 4.785, 17.336], [3.826, 1.122, 21.661], [9.247, 2.238, 19.905], [9.227, 8.195, 18.03], [2.118, 2.705, 21.794], [5.63, 4.588, 22.926], [8.807, 2.975, 17.29], [0.359, 0.278, 23.456], [5.61, 7.108, 22.227], [3.869, 6.761, 24.17], [1.641, 2.741, 15.756], [0.365, 9.198, 24.757], [7.635, 8.983, 15.673], [7.473, 1.896, 18.946], [7.359, 9.201, 24.758], [0.35, 6.432, 20.576], [2.129, 4.586, 22.928], [0.37, 6.757, 24.176], [7.363, 3.695, 21.336], [7.385, 5.572, 22.429], [0.402, 3.667, 21.449], [5.269, 1.982, 15.173], [6.749, 0.749, 17.358], [5.619, 9.681, 22.897], [7.631, 9.366, 17.744], [1.959, 10.058, 19.564], [0.143, 7.03, 17.133], [9.048, 7.309, 19.999], [5.71, 2.63, 21.866], [2.116, 8.011, 24.038], [6.843, 8.819, 12.304], [1.152, 5.427, 16.492], [0.418, 1.101, 21.578], [9.122, 7.105, 22.231], [9.113, 9.675, 22.912], [1.715, 8.079, 20.261], [1.976, 8.602, 13.279], [2.901, 5.155, 10.808], [5.478, 3.69, 14.256], [4.51, 7.48, 12.56], [7.188, 4.454, 15.356], [0.521, 8.501, 15.754], [0.569, 1.372, 17.741], [3.464, 8.456, 11.127], [8.951, 6.149, 15.982], [10.032, 3.783, 14.678], [6.598, 3.719, 18.253], [9.246, 5.783, 18.539], [9.713, 0.546, 15.217], [2.386, 9.04, 15.264], [1.868, 4.654, 14.948], [3.889, 4.729, 14.764], [8.642, 5.28, 14.098], [5.255, 7.476, 15.967], [5.526, 8.92, 17.403], [4.695, 4.424, 18.978], [6.626, 6.581, 13.768], [5.496, 6.233, 18.221], [5.639, 1.806, 19.915], [8.989, 9.457, 14.345]]}, "structure_after_r2SCAN": {"cell_angstrom": [10.5, 10.5, 30.0], "elements": "Si O Si O O O O Si Si Si O Si Si O O O O O Si O O O Si Si O O Si O O Si Si O Si O O O O O Si O O Si O O O O O Si Si O O O O Si Si O O O O O O Si Si O O O O Si O Si O O O Hf Hf O Hf Hf O Hf Hf O O O O O O O O O Hf Hf Hf O O O O O O O Hf Hf Hf Hf O O O O Hf O O O Hf O O Hf O O O O O Hf O O O O O Hf O O O O Hf O Hf Hf Hf Hf O O O O O Hf O O Zr O O O O Po O O O O O Zr Zr O Po Po O Po O O O Zr", "tags": "111110010000110110011101010101100001001110000101001011000001110010111011222111211211211111222111121211121212111112122212112122121112111112111221111111111111111111111111", "positions_angstrom": [[7.69, 6.224, 10.04], [9.986, 8.137, 13.253], [1.59, 4.336, 10.722], [3.338, 1.155, 12.296], [7.256, 0.194, 10.045], [4.228, 0.771, 6.189], [3.615, 0.023, 8.544], [10.423, 6.669, 10.323], [8.544, 1.323, 6.305], [1.654, 8.799, 6.81], [7.317, 7.693, 6.287], [6.32, 3.353, 6.341], [8.004, 3.533, 11.261], [6.889, 2.815, 10.351], [10.498, 6.438, 8.731], [3.092, 0.791, 15.803], [8.91, 7.206, 10.52], [3.289, 8.769, 6.64], [4.272, 9.977, 7.159], [5.04, 9.698, 10.545], [8.352, 4.775, 10.268], [3.692, 4.425, 17.328], [1.027, 1.058, 6.021], [5.656, 3.054, 9.355], [3.034, 5.487, 8.206], [4.524, 2.164, 10.135], [7.544, 6.204, 6.929], [0.944, 7.688, 11.099], [8.376, 9.32, 8.17], [4.703, 1.962, 11.784], [6.175, 7.428, 12.354], [3.107, 3.1, 7.315], [0.102, 6.146, 7.151], [7.594, 2.522, 5.757], [7.888, 10.376, 5.889], [0.602, 0.866, 12.373], [9.104, 5.886, 6.622], [1.35, 9.315, 8.351], [1.896, 1.51, 11.669], [9.751, 0.24, 10.155], [0.304, 5.255, 11.051], [2.081, 4.222, 7.851], [1.308, 1.248, 7.626], [0.946, 4.78, 6.843], [2.177, 1.953, 5.242], [1.717, 3.112, 11.744], [8.712, 1.345, 7.95], [6.395, 10.191, 11.314], [7.343, 9.203, 6.89], [6.665, 4.953, 6.349], [4.84, 3.387, 12.463], [1.139, 9.95, 5.762], [5.924, 0.964, 12.193], [3.934, 5.628, 9.531], [8.544, 0.18, 9.074], [5.803, 9.532, 7.281], [6.145, 2.661, 7.82], [0.892, 7.412, 6.501], [7.179, 6.339, 8.508], [9.246, 2.5, 11.39], [1.417, 3.713, 9.233], [9.619, 0.938, 11.653], [2.012, 0.276, 8.738], [4.918, 3.121, 5.504], [1.456, 6.37, 13.431], [10.025, 1.533, 5.66], [1.872, 0.844, 10.198], [0.978, 7.766, 12.797], [5.179, 4.61, 9.373], [3.613, 2.255, 6.015], [4.268, 7.2, 9.624], [6.477, 6.524, 11.039], [2.369, 10.315, 22.707], [9.375, 8.644, 23.837], [0.636, 6.207, 22.229], [4.245, 6.7, 20.2], [9.367, 3.358, 21.692], [10.425, 2.698, 15.91], [9.384, 5.218, 22.734], [2.747, 2.597, 17.372], [5.816, 8.083, 19.925], [7.625, 7.399, 23.965], [4.361, 1.479, 17.751], [7.658, 1.85, 21.462], [5.873, 2.251, 23.411], [1.811, 8.169, 18.25], [7.421, 9.204, 19.421], [8.665, 0.185, 12.674], [7.547, 4.062, 12.714], [8.968, 0.812, 18.549], [4.116, 0.916, 23.244], [7.617, 0.915, 23.256], [5.872, 8.652, 23.831], [4.891, 9.693, 14.769], [4.171, 4.292, 21.188], [2.693, 2.737, 19.445], [3.4, 7.907, 15.911], [4.127, 9.838, 24.547], [10.588, 9.624, 20.145], [9.375, 2.248, 23.427], [0.279, 1.122, 19.456], [5.258, 0.836, 16.054], [4.084, 0.983, 19.67], [4.135, 6.21, 22.227], [4.398, 9.514, 20.047], [2.374, 2.252, 23.409], [7.56, 6.855, 20.3], [2.364, 7.745, 22.03], [8.379, 5.3, 17.193], [4.081, 1.785, 21.476], [9.494, 2.838, 19.73], [9.478, 8.796, 17.843], [2.369, 3.346, 21.602], [5.886, 5.224, 22.724], [9.081, 3.482, 17.173], [0.614, 0.914, 23.254], [5.866, 7.744, 22.025], [4.125, 7.397, 23.968], [1.89, 3.255, 15.588], [0.621, 9.834, 24.556], [7.858, 9.447, 15.559], [7.712, 2.482, 18.795], [7.614, 9.836, 24.556], [0.615, 7.077, 20.371], [2.384, 5.222, 22.726], [0.626, 7.393, 23.974], [7.618, 4.324, 21.146], [7.64, 6.208, 22.227], [0.658, 4.317, 21.238], [5.514, 2.503, 15.064], [6.933, 1.301, 17.231], [5.874, 10.316, 22.695], [7.853, 9.953, 17.601], [2.208, 10.723, 19.471], [0.412, 7.596, 17.005], [9.305, 7.926, 19.82], [5.962, 3.27, 21.683], [2.371, 8.647, 23.836], [6.861, 8.89, 12.16], [1.357, 5.947, 16.422], [0.68, 1.759, 21.387], [9.378, 7.74, 22.029], [9.369, 10.311, 22.71], [1.959, 8.737, 20.09], [2.125, 8.925, 13.029], [2.953, 5.228, 10.777], [5.754, 4.175, 14.09], [4.536, 7.601, 12.436], [7.476, 4.834, 15.285], [0.74, 9.032, 15.504], [0.848, 1.923, 17.591], [3.519, 8.528, 10.981], [9.171, 6.697, 15.774], [10.248, 4.275, 14.581], [6.896, 4.379, 18.173], [9.561, 6.389, 18.34], [9.906, 1.047, 15.101], [2.67, 9.547, 14.996], [2.202, 5.174, 14.928], [4.197, 5.252, 14.644], [8.866, 5.681, 14.006], [5.422, 7.948, 15.9], [5.731, 9.453, 17.242], [4.923, 5.019, 18.819], [6.644, 6.68, 13.677], [5.681, 6.86, 18.001], [5.842, 2.462, 19.709], [9.369, 9.783, 14.402]]}, "run_times": ["melt and quench of 2 cells with the learned potential PET-MAD, 64 runs (168 atoms): 2,238 to 5,325 s each on 4 vCPUs (AMD EPYC, Intel Xeon).", "r²SCAN relaxation, 127 runs (168 atoms): 553 to 5,381 s each on 16 vCPUs (AMD EPYC, Intel Xeon).", "HSE06 single point, 4 runs (168 atoms): 785 to 1,457 s each on 16 vCPUs (AMD EPYC, Intel Xeon)."]}